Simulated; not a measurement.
{"series": "Scattering at Ni2Al3(11-20), with one point defect in a cell", "what_changes": "the defect", "about": "These values are gathered from the members' own records, and the series may have further members that aren't given here. A pair of members is compared in the methods that have both. The methods disagree on it if two put it in opposite orders, each by more than any stated margin, and it's otherwise too close to tell if one is within that margin. Signs are counted likewise. A percentage is null where the mean size is within the margin. Agreement between methods doesn't show that they're right.", "quantities": [{"quantity": "drift_lost", "methods_and_checks": ["Plane-wave PAW DFT in the DFT code gave the probabilities with which the face reflects each Bloch state at the Fermi level of a half-infinite crystal into each other one. Boltzmann's equation then gave what that costs a current along the face, with the crystal's own band velocities and one mean free path for all states. Nothing is fitted. Structures were relaxed in r²SCAN (with rVV10 under a sheet), in cells about 1 nm wide, but for steps and ordered layers. A learned potential first relaxed any defects and roughness, and annealed or melted any cover that was laid at random, which may have ordered. All methods share those structures. Faces and their endings were chosen by their geometry, and not by their energies. drift_lost is 0 for a face that keeps every electron's velocity along it, and 1 for a diffuse one, and it passes 1 where electrons are turned back. One minus it is the specularity that gives a thick film the same resistivity under Fuchs' boundary condition on this crystal's own Fermi surface. That isn't the one that the free-electron formula would fit, nor the share that keeps its wavevector. The added resistivity times the thickness is for one such face on a film that is much thicker than the mean free path, and doesn't depend on that path. Both are means over the current's directions in the face, unless one is named. A point defect's cross-section is the rise in drift_lost over the flat bare face's, times the area for each defect. The atoms are frozen. Left out are roughness on scales beyond the cell, any conduction by surface states or by a covering layer itself, collisions while an electron lingers at the face, and a thin film's own quantised bands. This method missed its lab check. The main method differed from 14 measured rises in resistivity of thin single-crystal films, of 6 elemental metals, by a factor of 1.8 on average (all too low), with a guessed roughness or cover and the other face diffuse. In the one magnet it was over fourfold too low. It differed from 12 measured effects of covering or roughening a face by a factor of 2.0 on average, and on differences between one metal's covers did hardly better than predicting none. Nearly all of those measurements are from one laboratory. No compound has a firm check. Earlier calculations of scattering at faces missed too. For adsorbates in eight small cells, a cutoff of 570 eV, a thicker slab and a denser self-consistent mesh each moved drift_lost by at most 1.5%, four times the summed k-points by at most 3% (but one bare face's by 7%), and a deeper and finer relaxation by at most 6%. Cells 1.5 times as wide moved it by at most 3% for four rough faces and by +13% for an oxidised one, and raised four lone adsorbates' cross-sections by 0 to 23%. A smearing of 0.2 eV can itself change a face's reflections. Quantum wave packets, in tight-binding models fitted to DFT, were run on wide unrelaxed films 4 to 10 nm thick, with a lifetime of 15 fs. Their rise over the bulk's resistivity was the following multiple of this model's for the same finite film: 1.07 to 1.4 for rough Cu(111) and Cu(100), 1.4 to 1.6 for rough Rh(111), 1.6 to 2.4 for rough Mo(100), 0.8 to 0.9 for flat Cu(111), 1.2 to 1.3 for flat Rh(111), and 1.6 to 1.9 for flat Mo(100). On flat Cu(100) they gave a rise of 2 to 4%, where this model gives under 0.5%."], "members": [{"member": "flat and bare", "r²SCAN": 0.084, "PBEsol": 0.11, "LAK": 0.069}, {"member": "one adsorbed C in the cell", "note": "It has one in each 135 Å².", "r²SCAN": 0.538, "PBEsol": 0.531, "LAK": 0.526}, {"member": "one adsorbed Cl in the cell", "note": "It has one in each 135 Å².", "r²SCAN": 0.334, "PBEsol": 0.362, "LAK": 0.319}, {"member": "one adsorbed F in the cell", "note": "It has one in each 135 Å².", "r²SCAN": 0.253, "PBEsol": 0.261, "LAK": 0.24}, {"member": "one adsorbed H in the cell", "note": "It has one in each 135 Å².", "r²SCAN": 0.158, "PBEsol": 0.186, "LAK": 0.138}, {"member": "one adsorbed N in the cell", "note": "It has one in each 135 Å².", "r²SCAN": 0.431, "PBEsol": 0.438, "LAK": 0.421}, {"member": "one adsorbed O in the cell", "note": "It has one in each 135 Å².", "r²SCAN": 0.389, "PBEsol": 0.387, "LAK": 0.382}], "agreement": {"margin": 0.02, "all methods": {"on_each_member's_sign": {"agree": 7, "disagree": 0}, "on_each_pair's_order": {"agree": 21, "disagree": 0}}, "PBEsol against r²SCAN": {"on_each_member's_sign": {"agree": 7, "disagree": 0}, "on_each_pair's_order": {"agree": 21, "disagree": 0}, "mean_difference": 0.0126, "mean_absolute_difference_as_percent_of_the_mean_size": 4.8, "mean_absolute_difference_in_changes_between_members_as_percent_of_their_mean_size": 9.0}, "LAK against r²SCAN": {"on_each_member's_sign": {"agree": 7, "disagree": 0}, "on_each_pair's_order": {"agree": 21, "disagree": 0}, "mean_difference": -0.0131, "mean_absolute_difference_as_percent_of_the_mean_size": 4.2, "mean_absolute_difference_in_changes_between_members_as_percent_of_their_mean_size": 2.5}}}]}